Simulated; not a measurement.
{"formula": "ScIr3Si7", "space_group": "R-3c", "property": "Seebeck coefficient against doping and temperature", "of": {"carriers": "holes"}, "method": {"name": "Boltzmann equation at a constant relaxation time, on HSE06's bands with spin–orbit coupling, as our own script fitted them to its levels and r²SCAN's", "program": "The DFT code and BoltzTraP2 26.3.1", "known_error": "In our tests on five undoped semimetals at 300 K, it had the wrong sign in two, and missed the measured coefficients by 8 to 79 μV/K, while it gave another, Fe₂VAl, a false gap of about 1 eV. In later tests with the DFT code on ScAs and WSi₂, whose bands overlap by over 1 eV, it had the right signs, and missed their small coefficients by up to 7 μV/K. Our only test on a doped crystal whose bands overlap by over 0.1 eV in r²SCAN was Cu₃SbSe₄, which is really a semiconductor, and there it missed measured coefficients by up to 370 μV/K."}, "notes": ["BoltzTraP2 interpolated the bands from 271 k-points that symmetry leaves distinct, and misses further points near the edges by about 4 meV.", "Each mass is that of one parabolic band with as many holes and the same conductivity or Seebeck coefficient. Those are of the holes alone, and count the undoped crystal's own among them.", "The values without an axis are for grains of all orientations side by side.", "While one sign of carrier conducts, the coefficient depends on how the relaxation time changes with energy, and not on its length. The second set of values has scattering in proportion to the density of states, which in doped crystals missed measurements by more, nearly always falling short, and sometimes had the wrong sign. Among undoped semimetals it had the measured sign in CoSi, NbP, NbAs, TaAs and ScAs, but on r²SCAN's bands not in Fe₂VAl.", "Doping only moves the Fermi level in the static crystal's bands, which is crude at 10²¹ per cm³. Phonon drag and polarons are left out, and whether the crystal can be so doped or so heated isn't calculated."], "caution": "Some of these results are doubtful; see the notes after them.", "structure": {"cell": {"a": 7.522, "c": 19.907}, "sites": [["Sc", "6b", 0, 0, 0], ["Ir", "18e", 0.3238, 0, 0.25], ["Si", "6a", 0, 0, 0.25], ["Si", "36f", 0.0119, 0.2011, 0.1376]], "relaxed_in": "r²SCAN", "starting_structure": "a measured one from the Crystallography Open Database"}, "values": {"net_doping_per_cm3": [1e+18, 1e+19, 1e+20, 1e+21], "seebeck_coefficient_microvolt_per_K": {"300 K": [-38, -11, 37, null], "600 K": [-33, -18, 62, null], "900 K": [-19, -10, 57, null]}, "seebeck_coefficient_with_scattering_by_density_of_states_microvolt_per_K": {"300 K": [71, 62, 4, null], "600 K": [58, 54, 17, null], "900 K": [50, 48, 29, null]}, "seebeck_coefficient_by_axis_microvolt_per_K": {"a": {"300 K": [-64, -34, 40, null], "600 K": [-59, -42, 66, null], "900 K": [-38, -28, 56, null]}, "c": {"300 K": [20, 33, 30, null], "600 K": [29, 37, 56, null], "900 K": [30, 34, 60, null]}}, "conductivity_over_relaxation_time_1e18_per_ohm_m_s": {"300 K": [3.1, 3.1, 8.0, null], "600 K": [5.3, 5.2, 8.0, null], "900 K": [7.9, 7.9, 9.3, null]}, "conductivity_over_relaxation_time_by_axis_1e18_per_ohm_m_s": {"a": {"300 K": [3.2, 3.0, 7.7, null], "600 K": [5.5, 5.4, 7.9, null], "900 K": [8.4, 8.4, 9.6, null]}, "c": {"300 K": [2.9, 3.1, 8.5, null], "600 K": [4.7, 4.9, 8.2, null], "900 K": [6.7, 6.9, 8.7, null]}}, "undoped_seebeck_coefficient_microvolt_per_K": {"300 K": -40, "600 K": -34, "900 K": -20}, "undoped_seebeck_coefficient_with_scattering_by_density_of_states_microvolt_per_K": {"300 K": 71, "600 K": 58, "900 K": 50}, "undoped_seebeck_coefficient_by_axis_microvolt_per_K": {"a": {"300 K": -67, "600 K": -61, "900 K": -39}, "c": {"300 K": 18, "600 K": 28, "900 K": 29}}, "undoped_conductivity_over_relaxation_time_1e18_per_ohm_m_s": {"300 K": 3.1, "600 K": 5.3, "900 K": 7.9}, "undoped_conductivity_over_relaxation_time_by_axis_1e18_per_ohm_m_s": {"a": {"300 K": 3.2, "600 K": 5.5, "900 K": 8.4}, "c": {"300 K": 2.9, "600 K": 4.7, "900 K": 6.7}}, "undoped_carriers_of_each_sign_per_cm3": {"300 K": 1.8e+19, "600 K": 3.6e+19, "900 K": 6.7e+19}, "fermi_level_below_the_valence_band_top_eV": {"300 K": [0.11, 0.12, 0.29, null], "600 K": [0.15, 0.16, 0.28, null], "900 K": [0.19, 0.2, 0.28, null]}, "conductivity_mass_in_electron_masses": {"300 K": [0.25, 0.26, 0.35, null], "600 K": [0.3, 0.31, 0.37, null], "900 K": [0.36, 0.37, 0.41, null]}, "seebeck_mass_in_electron_masses": {"300 K": [0.21, 0.22, 0.26, null], "600 K": [0.24, 0.24, 0.28, null], "900 K": [0.28, 0.29, 0.32, null]}, "highest_power_factor_over_relaxation_time_1e10_W_per_m_K2_s": {"300 K": 1.4, "600 K": 5.5, "900 K": 12}, "doping_at_that_power_factor_per_cm3": {"300 K": 5e+20, "600 K": 5e+20, "900 K": 6e+20}, "seebeck_coefficient_at_that_power_factor_microvolt_per_K": {"300 K": 23, "600 K": 46, "900 K": 66}, "overlap_of_these_bands_eV": 0.1}, "ground_state": {"method": "r²SCAN", "program": "dft", "energy_above_hull_meV_per_atom": 0, "magnetic_order": "none"}, "notes_on_the_results": {"notes": ["The bands are r²SCAN's, corrected by a fit to HSE06's own levels at 34 k-points. Near the edges the fit misses a point that is left out of it by about 5 meV, on average.", "The bands have an overlap of 0.10 eV, against an overlap of 0.32 eV in r²SCAN with spin–orbit coupling. A narrow gap or an overlap can change much with the method, and these results with it.", "Within 0.3 eV of their top, the valence bands have maxima at Γ (one valley).", "If the real crystal has a gap, even HSE06 may leave it too narrow or closed, since the structure was relaxed without one, which can move the bonds that set it.", "The undoped crystal's own electrons and holes change the coefficient by 10 μV/K or more up to 10¹⁹ per cm³ at 300 K, up to 10²⁰ at 600 K and up to 10²⁰ at 900 K, and the second set's often at heavier doping and lower temperature too. Those values, of which some even have their sign reversed, hang on the overlap, and on giving electrons and holes the same relaxation time.", "The undoped values hang on the overlap, and the coefficient above all on the assumption that electrons and holes have the same relaxation time. At 300, 600 and 900 K the two sets disagree even in its sign, so the bands alone don't settle it.", "A null Seebeck coefficient at one doping is where the Fermi level would lie over 0.5 eV beyond the overlap, which wasn't calculated.", "The highest power factor is sought among the dopings of 10¹⁷ to 10²¹ per cm³ that give the coefficient the carriers' own sign, and leave the Fermi level within 0.5 eV of the overlap. At 300, 600 and 900 K it is still rising at one of those limits. At 300, 600 and 900 K its coefficient is under 100 μV/K in size, so the carriers' own conduction of heat would leave a poor thermoelectric."]}, "run_times": {"this_property": ["r²SCAN+SOC single point with band energies, 11 runs (22 atoms, 196 k-points): from 27 s (bands at 3 k-points) to 91 s (bands at 64 k-points) on 16 vCPUs (AMD EPYC), summing to 11 min.", "Gaussian-process model of a hybrid's correction to the bands, 3 runs: 1 to 2 s each on 4 vCPUs (AMD EPYC), summing to 5 s.", "HSE06+SOC single point with band energies, 4 runs (22 atoms, 16 k-points, light settings): from 3.8 min (bands at 6 k-points) to 12 min (bands at 9 k-points) on 32 vCPUs (AMD EPYC), summing to 32 min.", "BoltzTraP2, band interpolation and Boltzmann transport (22 atoms, 11 bands, 271 irreducible k-points): 8 s on 4 vCPUs (AMD EPYC).", "BoltzTraP2, band interpolation and search for valleys (22 atoms, 11 bands, 271 irreducible k-points): 6 s on 4 vCPUs (AMD EPYC).", "Together these used 20 vCPU-hours."]}}